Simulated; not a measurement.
{"formula": "CsLiF2", "space_group": "C2/c", "property": "lattice thermal conductivity", "of": {"temperature_K": 600}, "method": {"name": "the phonons' Boltzmann equation with three-phonon, four-phonon and isotope scattering, and wave-like tunnelling between branches, on forces from r²SCAN", "program": "The DFT code, phono3py 4.13 and FourPhonon 1.3, with our own scripts for the force constants", "known_error": "In our tests near 300 K, some in PBEsol, crystals that were too anharmonic for this method or had imaginary modes came out at 0.3 to 4 times the measured value."}, "notes": ["Wavevectors q are in the reciprocal axes of the conventional cell. After ≡ comes the shortest equivalent one.", "The remaining notes are on the crystal's structure and ground state.", "The gap of a halide in r²SCAN is typically 25 to 35% too narrow, by our tests."], "caution": "Some of these results are doubtful; see the notes after them.", "structure": {"cell": {"a": 5.999, "b": 11.65, "c": 8.116, "beta": 93.58}, "sites": [["Cs", "8f", 0.239, 0.0919, 0.4305], ["Li", "8f", 0.2466, 0.2005, 0.8613], ["F", "4e", 0, 0.3219, 0.25], ["F", "4e", 0, 0.8637, 0.25], ["F", "8f", 0.2264, 0.356, 0.9231]], "relaxed_in": "r²SCAN", "starting_structure": "a measured one from the Crystallography Open Database"}, "values": {"conductivity_W_per_m_K": null}, "ground_state": {"method": "r²SCAN", "program": "dft", "energy_above_hull_meV_per_atom": 0, "magnetic_order": "none"}, "notes_on_the_results": {"notes": ["The conductivity isn't settled, since in displacements as large as thermal motion's at 600 K the cubic forces are 37.9% of the harmonic ones, and we trust force constants of the lattice at rest only up to 30%. The fitted force constants give no imaginary phonon.", "Its phonons' widths are on average 20.4% of their frequencies, counting none as over 100%, where we trust this perturbation theory only up to 8%. Without four-phonon scattering, whose calculated rates are unsure once they are so high, the mean width would be 12.4%. The solution itself came to 0.58 W/(m K), as a mean over directions. That and the figures below may be far off, and count as no values. In our tests, crystals that were too anharmonic mostly came out at 0.4 to 0.9 times their measured conductivities, but CuI at 4 times. The force constants were fitted to the forces in 86 randomly displaced supercells, with Born charges found by perturbation theory with r²SCAN.", "By direction, the solution came to 0.69 W/(m K) along a, 0.43 along b and 0.63 along c, and its principal values are 0.43, 0.61 and 0.71. The lowest lies along b.", "The heat capacity is 2.25 MJ/(m³ K). In displacements as large as classical thermal motion's, the cubic forces are 38% of the harmonic ones. The strongest bonds set that figure, which says little of a loosely held atom. Over all the modes, most of which carry little heat, the phonons' widths are on average 20.4% of their frequencies, and would be 12.4% without four-phonon scattering. Four-phonon collisions make 29% of the scattering of those that carry the heat.", "Half of the heat is carried by phonons below 38 cm⁻¹, and nine tenths below 291, in a spectrum that reaches 585 and whose widest gap runs from 352 to 420. Half is carried by free paths of over 1.1 nm, in modes that hold 2.1% of the heat capacity. Half is carried by phonons that are faster than 1.5 km/s, and half by those that live longer than 0.88 ps. These medians follow whichever modes still carry the heat, so more scattering can raise them.", "By frequency, in steps of 50 cm⁻¹ from zero, the shares of the heat are 56, 8, 6, 6, 7, 8 and 5%, with 3% above 350. By branch, counted from the lowest at each wavevector, the first 6 carry 19, 18, 16, 2, 2 and 1%, and the other 42 together 41%.", "These are the 8 modes with the largest shares of the heat on this mesh of 450 wavevectors, each with its number of equivalent wavevectors, its frequency, speed and lifetime, and their joint share: branch 3 at q = (0, 1/5, 0), ×2, 19 cm⁻¹, 3.2 km/s, 7.8 ps, 3.4%; branch 3 at q = (1/9, 1/5, 0), ×4, 27 cm⁻¹, 3.2 km/s, 3.5 ps, 3.0%; branch 3 at q = (1/9, 0, 0), ×2, 25 cm⁻¹, 3.8 km/s, 3.8 ps, 2.6%; branch 2 at q = (0, 1/5, 0), ×2, 8 cm⁻¹, 1.4 km/s, 20 ps, 1.7%; branch 2 at q = (1/9, 1/5, 0), ×4, 18 cm⁻¹, 2.2 km/s, 4.2 ps, 1.6%; branch 3 at q = (0, 0, 1/5), ×2, 31 cm⁻¹, 3.4 km/s, 1.9 ps, 1.5%; branch 1 at q = (1/9, 0, 0), ×2, 9 cm⁻¹, 1.4 km/s, 15 ps, 1.4%; branch 2 at q = (0, 1/5, 1/5), ×4, 19 cm⁻¹, 2.0 km/s, 3.0 ps, 1.2%. The modes nearest Γ also stand for the longer waves that the mesh misses, so their shares, and those of the lowest frequencies, depend on the mesh. The four-phonon rates are sampled at random, so the lifetime and share of a mode that is scattered mostly that way can be far off.", "It would be 18% higher without four-phonon scattering, the same with one isotope of each element, and the same by relaxation times, which treat every collision as resisting the flow. Tunnelling between modes gives 61% of it, or 0.36 W/(m K), which is left out of the shares of the heat above. Our own correction for the longest sound waves, which phono3py's mesh samples poorly, gives 4% of the conductivity. In grains of 100 nm, whose walls scatter every phonon, it is 0.57 W/(m K), or 98% as much. That includes 0.36 W/(m K) of tunnelling, which was calculated again with the walls' scattering added to the modes' widths. Of the heat in those grains, tunnelling aside, half is carried below 40 cm⁻¹ and nine tenths below 294, and the lowest three branches carry 51%. With tunnelling, the conductivity within such a grain is 0.68 W/(m K) along a, 0.42 along b and 0.63 along c. Tunnelling isn't calculated again for the mean values without four-phonon scattering and with one isotope of each element, but is held at 0.36 W/(m K).", "By the fitted force constants, the lowest optical mode at Γ is 39 cm⁻¹, moving the atoms mostly along b, with 96% of its kinetic energy on Cs; and the lowest mode of the waves that double the cell, at the zone-boundary point q = (1, 0, 0) ≡ (0, 1, 0), is 19 cm⁻¹, with 82% of its kinetic energy on Cs and 15% on F. Under 40 cm⁻¹ the fit can be off by tens of cm⁻¹, and can hide a weak instability. A mode can be low because its atoms are heavy, so these shares needn't show which atom is held most loosely.", "At 600 K its phonons are strongly damped. Heat then also shifts their frequencies, which is left out, and can change the value by a third or more.", "A separate calculation of its harmonic spectrum, by frozen waves, found no imaginary mode at its own wavevectors."]}, "run_times": {"this_property": ["Drawing of randomly displaced supercells: 2 s on 4 vCPUs (AMD EPYC).", "r²SCAN single point, 72 runs: from 6 s (64 atoms, 4 k-points) to 16 s (80 atoms, 2×2×2 k-mesh) on 16 vCPUs (AMD EPYC), summing to 11 min.", "r²SCAN single point, 18 runs: from 13 s (48 atoms, 4 k-points) to 19 s (80 atoms, 2 k-points) on 4 vCPUs (AMD EPYC), summing to 4.9 min.", "r²SCAN DFPT permittivity and Born charges with their ground state (16 atoms, 45 k-points, further k-points of its own for the field's response): 11 s on 16 vCPUs (AMD EPYC).", "phono3py and FourPhonon, phonon Boltzmann transport with three-phonon scattering and randomly sampled four-phonon processes, after a fit of force constants to given forces (16 atoms, 450 three-phonon q-points): 4.5 min on 16 vCPUs (Intel Xeon).", "Together these used 4.5 vCPU-hours."]}}